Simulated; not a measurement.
{"formula": "GeS", "space_group": "P4/nmm", "property": "surface energy and band edges", "of": {"face": "(1 0 0)", "termination": "half a plane of GeS, with GeS at 1.92 Å beneath it as cut"}, "method": {"name": "r²SCAN+rVV10 on a slab, with HSE06 for the band edges that are marked so", "program": "dft", "known_error": "In our tests on ten faces, ionisation energies were on average 0.4 eV off in HSE06 and 0.8 in r²SCAN, and up to 1.1 and 1.7 too low (MgO), and seven faces' affinities 0.3 and 0.4 eV off on average, and up to 0.9 and 1.2; the surface energy is untested."}, "notes": ["Layers, chains or molecules can stay where the learned potential left them, with forces under the limit, so the outer atoms' moves are unsure.", "The cut leaves half of one plane on each side, and a face that ends in a whole plane can have very different values.", "The cut breaks 18.6 Ge–S (2.71 Å) bonds per nm², for the two new faces together.", "The slab is bare and stoichiometric. A learned potential (PET-OMat) chose its cut and starting positions, from which r²SCAN+rVV10 relaxed it, with its middle held. A reconstruction may have been missed."], "caution": "Some of these results are doubtful; see the notes after them.", "structure": {"origin_choice": 2, "cell": {"a": 3.836, "c": 5.617}, "sites": [["Ge", "2c", 0.25, 0.25, 0.2139], ["S", "2c", 0.25, 0.25, 0.7858]], "relaxed_in": "r²SCAN+rVV10", "starting_structure": "a guess, made by putting other elements into another crystal's structure, and relaxing or resizing it with learned potentials", "slab": {"atoms": 48, "thickness_A": 23.0, "surface_cell": {"a": 5.62, "b": 7.67, "gamma": 90.0}}}, "values": {"surface_energy_J_per_m2": null, "ionisation_energy_eV": 4.59, "electron_affinity_eV": 3.74, "ionisation_energy_hse06_eV": 4.7, "electron_affinity_hse06_eV": 3.55, "gap_at_face_eV": 0.85, "tensile_surface_stress_averaged_over_directions_N_per_m": 0.2, "outer_atoms_move_out_from_slab_middle_A": {"Ge": 0.02, "S": 0.07}}, "measured": ["Measured on GeS (Pnma): electron affinity 4.11 eV (photoemission ionisation energy minus band gap).", "Measured on GeS (orthorhombic (GeS-type, Pnma)): ionisation energy 5.7 eV (photoemission).", "Measured on GeS (orthorhombic layered, Pnma): ionisation energy 5.74 eV (XPS)."], "ground_state": {"method": "r²SCAN+rVV10", "program": "dft", "energy_above_hull_meV_per_atom": 110, "magnetic_order": "none"}, "notes_on_the_results": {"notes": ["Relaxed in a learned potential, the crystal would itself distort in this face's cell. That may have lowered the surface energy by up to 0.09 J/m², so it isn't given as a value. The slab's free planes may have distorted too, so its other values are less sure.", "The remaining notes are on the crystal's structure and ground state.", "Another structure of this formula, a measured one (COD 2107064) in space group Pnma, lies 90 meV per atom below the crystal.", "At its size, the gap in r²SCAN+rVV10 is typically 20 to 40% too narrow, by our tests, and can be under half the real one."]}, "run_times": {"this_property": ["The learned potential PET-OMat, first guess at the structure, which DFT may not use (4 atoms): 15 s on 4 vCPUs (AMD EPYC).", "The learned potential PET-OMat, screening and relaxations of candidate slabs, 4 runs (at most 128 atoms): from 26 s (1 face) to 94 s (12 faces) on 16 vCPUs (AMD EPYC), summing to 3.0 min.", "r²SCAN+rVV10 relaxation in a fixed cell, 12 runs (cell with vacuum): from 12 s (16 atoms, 24 k-points, 6 steps) to 45 s (48 atoms, 12 k-points, 7 steps) on 16 vCPUs (AMD EPYC), summing to 5.7 min.", "r²SCAN+rVV10 single point, 14 runs (cell with vacuum): from 9 s (16 atoms, 40 k-points) to 32 s (48 atoms, 20 k-points) on 16 vCPUs (AMD EPYC), summing to 3.8 min.", "r²SCAN+rVV10 single point, 8 runs: from 6 s (4 atoms, 360 k-points) to 30 s (32 atoms, 9 k-points, cell with vacuum) on 4 vCPUs (AMD EPYC), summing to 1.7 min.", "r²SCAN+rVV10 single point with band energies, 6 runs (cell with vacuum): from 17 s (24 atoms, 40 k-points, bands at 33 k-points) to 96 s (48 atoms, 20 k-points, bands at 22 k-points) on 16 vCPUs, summing to 4.2 min.", "r²SCAN+rVV10 single point with band energies, 2 runs (4 atoms, bands at 1 k-point): 5 s (245 k-points) and 5 s (216 k-points) on 4 vCPUs (AMD EPYC).", "HSE06 single point with band energies (4 atoms, 245 k-points, bands at 5 k-points): 11 s on 16 vCPUs (AMD EPYC).", "HSE06 single point, 6 runs (cell with vacuum): from 29 s (16 atoms, 15 k-points) to 84 s (28 atoms, 10 k-points) on 16 vCPUs (AMD EPYC), summing to 5.3 min.", "Together these used 6.1 vCPU-hours.", "These runs were for 6 cuts of its faces together."]}}